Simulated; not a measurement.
{"formula": "KNdGeS4", "space_group": "P2_1", "property": "piezoelectric response", "method": {"name": "r²SCAN+rVV10, from the Berry phases and stresses of strained cells, the Born charges and the vibrations at Γ, at 0 K, with the response to a field in r²SCAN", "program": "our DFT code", "known_error": "In our tests of r²SCAN on three crystals like wurtzite, d₃₃ was 2 to 20% from the measured one, and a soft crystal's coefficients, or those whose electrons' and atoms' parts largely cancel, can be much further off; none of those tests used our PAW files with 4f in the core."}, "notes": ["The coefficients are the independent ones of one domain, in Voigt's notation, with x along a and y in the plane of a and b. e is for a held strain, and d for a free crystal. Both change sign in the inverted crystal.", "The remaining notes are on the crystal's structure and ground state.", "Nd is calculated as trivalent, with its 4f electrons held in the core, so their moment and levels are left out. Its PAW file is pslibrary's, regenerated with an added f projector that was set by agreement with VASP.", "The gap in r²SCAN+rVV10 is usually too narrow, but the 4f levels that are left out, above all Pr's and Tb's, can really lie inside a wide gap, and make the real one narrower still."], "values": {"largest_longitudinal_e_C_per_m2": 0.49, "largest_longitudinal_d_pC_per_N": 8.5, "largest_shear_d_pC_per_N": 11.7, "size_of_hydrostatic_d_pC_per_N": 4.8, "largest_longitudinal_g_mV_m_per_N": 82.5, "largest_thickness_coupling_k2_percent": 3.8, "largest_shear_thickness_coupling_k2_percent": 2.1, "largest_clamped_film_e31f_C_per_m2": 0.22, "largest_harvesting_figure_GPa": 0.64, "e_C_per_m2": {"e14": -0.01, "e16": -0.05, "e21": 0.15, "e22": 0.49, "e23": -0.1, "e25": -0.01, "e34": -0.06, "e36": 0.04}, "d_pC_per_N": {"d14": -0.8, "d16": -3.4, "d21": 1.4, "d22": 8.5, "d23": -5.1, "d25": 0.0, "d34": -5.7, "d36": 2.3}, "elastic_constants_GPa": {"C11": 70.2, "C12": 14.7, "C13": 14.2, "C22": 61.1, "C23": 10.2, "C33": 40.8, "C44": 9.8, "C55": 15.6, "C66": 16.0, "C15": -9.9, "C25": 0.5, "C35": 0.4, "C46": -0.2}}, "structure": {"cell": {"a": 6.591, "b": 6.696, "c": 8.566, "beta": 107.71}, "sites": [["K", "2a", 0.2331, 0, 0.4353], ["Nd", "2a", 0.2706, 0.0131, 0.9467], ["Ge", "2a", 0.2804, 0.4831, 0.1843], ["S", "2a", 0.0823, 0.4804, 0.3467], ["S", "2a", 0.0818, 0.4322, 0.9273], ["S", "2a", 0.4767, 0.7433, 0.7693], ["S", "2a", 0.4833, 0.7525, 0.2157]], "relaxed_in": "r²SCAN+rVV10", "starting_structure": "a calculated one from the Materials Project"}, "ground_state": {"method": "r²SCAN+rVV10", "program": "our DFT code", "energy_above_hull_meV_per_atom": 0, "magnetic_order_without_4f_moments": "none"}, "notes_on_the_results": {"notes": ["The longitudinal e is largest in size along b, at +0.49 C/m². Of that, −0.13 comes from the electrons with the atoms held, and +0.62 from the atoms' shifts.", "A plate's most nearly longitudinal thickness vibration has a coupling k² of up to 3.8%, with the plate's normal along b. Along it, the static permittivity with the cell held is 11.1, and the stiffness against stretching is 61 GPa. A shear thickness vibration's k² is up to 2.1%, with the normal along (x, y, z) = (0.00, 0.72, 0.69). Its motion is along (x, y, z) = (−0.01, −0.48, 0.88), with an e of 0.18 C/m² in size and a stiffness at zero field of 19.0 GPa. The static permittivity along that normal is 8.9.", "In a film that its substrate holds in the plane, the transverse coefficient e₃₁,f, which is the charge on its faces for a stretch in the plane, is up to 0.22 C/m² in size, with the film's normal along (x, y, z) = (−0.66, 0.52, 0.55). With that normal, e₃₁,f is +0.22 C/m² for a stretch along (x, y, z) = (0.53, 0.83, −0.17), against −0.02 for one across that. Of the +0.22, −0.07 comes from the electrons with the atoms held, and +0.29 from the atoms' shifts. The harvesting figure e₃₁,f²/ε is up to 0.64 GPa, with the normal along (x, y, z) = (−0.32, 0.40, 0.86), where e₃₁,f is 0.21 C/m² in size and the film's relative permittivity is 7.7.", "In size, the largest longitudinal d is 8.5 pC/N, along b. The largest voltage coefficient g of a plate with electrodes on its faces, which is d over the free crystal's permittivity, both along its normal, is 82.5 mV m/N, along b. The largest shear coefficient of any cut is 11.7 pC/N in size, with the field along (x, y, z) = (0.00, 0.85, 0.53), and the shear in a plane that contains the field. The hydrostatic coefficient, which is the polarisation that an equal pressure on all sides gives, is 4.8 pC/N in size. For a field along the polar axis, in whichever sense gives the larger result, the least of the three principal strain coefficients is −5.1 pC/N."]}, "run_times": {"this_property": ["Our DFT code, r²SCAN+rVV10 finite-difference Γ-point phonons with their ground state (14 atoms, 48 k-points): 25 min on 16 vCPUs (AMD EPYC).", "Our DFT code, r²SCAN DFPT permittivity and Born charges with their ground state (14 atoms, 48 k-points, 128-point k-mesh for the field's response in a reduced basis, 384-point k-mesh for the sum of the electric susceptibility): 2.5 min on 16 vCPUs (AMD EPYC).", "Our DFT code, r²SCAN+rVV10 single point with Berry-phase polarisation, 5 runs (14 atoms, 48 k-points): 27 to 35 s each on 4 vCPUs (AMD EPYC), summing to 2.7 min.", "Our DFT code, r²SCAN+rVV10 single point with Berry-phase polarisation, 4 runs (14 atoms, 48 k-points): 12 to 15 s each on 16 vCPUs (AMD EPYC), summing to 51 s.", "Together these used 7.6 vCPU-hours."]}}